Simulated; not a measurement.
{"material": "amorphous Al₆₆Ta₂₁Hf₁₃ oxide", "nominal_atomic_percent": {"Al": 23.78, "Hf": 4.68, "O": 63.96, "Ta": 7.57}, "how_its_cells_were_made": "The learned potential PET-MAD-S 1.6 cooled 6 melts of about 99 atoms (starting temperature 3200 to 4200 K) at 70 to 92 K/ps, with its pressure corrected to DFT's, to 45% of their starting temperature, and then to 300 K in a few ps. VASP, in r²SCAN+rVV10 without spin, then relaxed each glass's atoms and volume at 0 K. Springs kept the hot anions from pairing. So fast a quench leaves more disorder than a real glass has, and the composition may really crystallise or unmix.", "cell": "Number 2 of 6. One cell's values scatter about the glass's.", "atoms_in_the_cell": {"Al": 24, "Hf": 4, "O": 64, "Ta": 8}, "structure": {"method": "A learned potential's quench, last relaxed in r²SCAN+rVV10 by our DFT code.", "cubic_cell_side_angstrom": 10.472, "positions_angstrom": {"Al": [[1.09, 7.31, 4.26], [5.46, 10.08, 4.06], [2.41, 5.22, 10.29], [6.17, 6.96, 4.1], [7.08, 0.16, 1.31], [3.79, 2.61, 9.18], [10.06, 0.11, 0.63], [4.08, 7.48, 5.56], [0.75, 0.7, 3.07], [1.74, 0.76, 8.68], [4.53, 5.53, 8.19], [1.7, 3.81, 7.59], [5.79, 6.35, 0.1], [8.58, 8.21, 10.12], [3.6, 0.28, 1.27], [2.54, 2.85, 1.52], [1.17, 8.2, 1.38], [8.94, 0.7, 8.32], [9.0, 8.54, 7.29], [3.7, 8.04, 10.04], [1.04, 5.24, 2.19], [0.58, 8.73, 9.1], [3.77, 8.12, 2.39], [8.06, 3.5, 6.48]], "Hf": [[10.18, 1.55, 5.85], [8.56, 9.25, 4.51], [9.56, 3.06, 0.47], [4.79, 2.86, 6.05]], "O": [[6.63, 8.67, 4.08], [0.99, 10.23, 9.93], [3.9, 3.94, 7.84], [9.5, 0.57, 4.08], [2.2, 7.59, 5.61], [8.68, 5.07, 6.94], [6.38, 3.99, 6.52], [0.89, 3.88, 0.84], [9.53, 1.42, 9.86], [7.48, 7.05, 0.53], [4.84, 7.55, 1.01], [2.03, 1.18, 1.84], [2.0, 2.49, 8.68], [5.5, 0.04, 0.61], [7.12, 0.34, 3.11], [3.43, 0.88, 9.91], [4.25, 9.84, 2.78], [10.05, 8.11, 4.28], [0.52, 3.32, 6.35], [1.55, 5.25, 8.72], [9.81, 1.51, 1.9], [1.88, 6.34, 1.03], [3.94, 6.13, 9.76], [2.19, 7.89, 8.98], [8.66, 2.12, 7.28], [3.8, 4.11, 4.87], [7.45, 1.93, 1.08], [4.64, 1.45, 7.68], [4.24, 2.11, 1.84], [7.31, 6.02, 3.25], [1.95, 5.13, 6.35], [8.87, 3.79, 2.35], [8.16, 7.63, 6.02], [8.53, 4.63, 10.45], [1.64, 0.03, 4.65], [5.52, 2.44, 9.87], [3.32, 3.72, 0.13], [4.44, 7.13, 3.79], [6.15, 5.89, 8.72], [4.39, 9.24, 5.46], [8.4, 9.68, 0.72], [7.15, 0.3, 8.69], [2.75, 2.17, 5.94], [0.82, 2.35, 4.08], [2.04, 7.87, 2.93], [2.57, 10.2, 7.45], [2.85, 8.98, 0.86], [10.35, 7.91, 0.04], [9.95, 6.2, 2.02], [9.33, 9.43, 8.81], [8.08, 7.47, 8.47], [5.83, 6.61, 5.84], [0.2, 7.82, 7.46], [3.8, 6.8, 7.23], [6.03, 4.86, 1.06], [6.5, 2.92, 3.11], [0.34, 9.69, 2.01], [2.33, 4.05, 2.79], [4.95, 1.1, 4.98], [8.55, 2.82, 4.92], [8.8, 10.05, 6.34], [0.96, 5.53, 4.02], [4.82, 8.97, 8.99], [0.27, 0.74, 7.57]], "Ta": [[7.31, 6.28, 7.13], [1.91, 3.87, 4.72], [1.82, 6.78, 7.37], [5.37, 0.28, 9.1], [8.27, 5.62, 1.67], [8.23, 2.13, 3.18], [3.1, 0.25, 5.78], [5.77, 3.0, 1.23]]}}, "density": {"method": "The volume that VASP's r²SCAN+rVV10 gave after the learned potential's quench.", "known_error": "It was 4% from the measured density (root mean square) in 45 oxide glasses and dense films.", "g_per_cm3": 5.54}, "thermal_conductivity": {"method": "Calculated by the harmonic theory of Allen and Feldman, in r²SCAN+rVV10 without spin, by our plane-wave PAW DFT code. That relaxed the cell's atoms again at its volume, to 0.003 eV/Å, and found its force constants by perturbation theory, at 500 eV and Γ. They were interpolated to 4×4×4 wavevectors, with the long-ranged forces of the Born charges. A mode's diffusivity sums its couplings to the others by the heat flux, and we gave that sum's delta function a Gaussian's standard deviation of 1.4 meV, which is four spacings of the lower half of the modes. The modes have Bose–Einstein statistics, and the structure is frozen at every temperature. Anharmonicity, the long free paths of sound waves, any electrons' heat and a film's interfaces are left out.", "known_error": "It usually reads low, and it failed its check on films. For about 55 bulk oxide glasses at room temperature, it gave a median 0.8 of the measured value, and 0.65 to 1.1 for eight in ten. About a quarter of those were measured as diffusivities, which we multiplied by our own heat capacities. For 19 oxide and nitride films the median was 0.8 too, but that range was 0.5 to 1.6, and it predicted the changes between one laboratory's films no better than assuming none. In–Zn and In–Ga–Zn oxides read 0.45 to 0.75, and no oxide of Hf or Zr could be checked. Other temperatures are nearly unchecked, and the cold values can be much lower still, as Si₃N₄'s was at 100 K.", "at_300_k_w_per_m_k": 0.913, "along_x_y_and_z_at_300_k_w_per_m_k": [0.93, 0.877, 0.93], "by_temperature_w_per_m_k": {"100 K": 0.345, "150 K": 0.539, "200 K": 0.698, "250 K": 0.82, "300 K": 0.913, "400 K": 1.03, "500 K": 1.1, "600 K": 1.15}}, "dielectric_response": {"method": "Perturbation theory in r²SCAN+rVV10 by our DFT code, on a shifted 2×2×2 mesh, with the ions' part from the harmonic modes at Γ. One soft mode can dominate that part in a cell.", "known_error": "These weren't themselves checked against measurements. In 356 oxide cells both constants were a median 2% above those of a method in VASP, whose static constant erred by about 25% against measured oxides. That one was 1.6 to 1.8 times too high for five of nine films with much La or Zr, and only 0.4 to 0.6 of the four highest measured constants, those of Nb₂O₅, SrTa₂O₆, LaLuO₃ and a bismuth borate.", "electronic_dielectric_constant": 3.42, "static_dielectric_constant": 11.3, "mean_born_charges_e": {"Al": 3.03, "Hf": 4.43, "O": -2.06, "Ta": 5.15}}, "run_times": ["r²SCAN+rVV10 relaxation, perturbation theory with a field and Allen–Feldman sums in our DFT code (100 atoms): 442 s on 16 vCPUs (AMD EPYC)."]}